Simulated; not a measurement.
{"formula": "Mn2CuAu9", "space_group": "P4/mmm", "property": "orbital make-up of the electronic states", "method": {"name": "r²SCAN, with Löwdin's projections of the states", "program": "our DFT code", "known_error": "In our tests on 61 crystals, our DFT code and VASP agreed within 0.05 eV on a centre and 1 point on a share nine times in ten, but another choice of orbitals often changes a share by 10 to 60% of itself, and typically moves a centre by 0.1 eV, or by 0.3 for an early metal's d and 0.7 for a metal's p."}, "notes": ["Our DFT code projects the states on free atoms' orbitals, made orthogonal by Löwdin's method, and our own script averages over energy, so counts and shares are approximate.", "A shell's centre is the mean energy of the middle 80% of its filled states, over all its element's atoms, and its marks are the means around their 10% and 90% points. Its count includes its share of the bonds, so a formally empty shell has one too.", "Energies are from the Fermi level, and states are counted down to −12 eV. A shell may have gaps between its marks, so its centre is a mean and needn't be a level. Weight in a distant band can pull a mark far out, and the centre too.", "Densities of states are of both spins, and are converged to about 5%, except beside narrow peaks and in dips. Those at the Fermi level are averaged over about 0.1 eV, so beside a steep edge they take in its tail.", "These states are calculated without spin–orbit coupling, which would split Au 5d.", "The remaining notes are on the crystal's structure and ground state.", "r²SCAN can give a metal moments that are too large, or that the real one lacks, and can choose the wrong order."], "caution": "Some of these results are doubtful; see the notes after them.", "structure": {"cell": {"a": 4.071, "c": 12.123}, "sites": [["Mn", "2g", 0, 0, 0.3297], ["Cu", "1a", 0, 0, 0], ["Au", "1c", 0.5, 0.5, 0], ["Au", "2e", 0, 0.5, 0.5], ["Au", "2h", 0.5, 0.5, 0.3311], ["Au", "4i", 0, 0.5, 0.1628]], "relaxed_in": "r²SCAN", "starting_structure": "a calculated one from the Alexandria database"}, "values": {"filled_shells": {"Mn 3d": {"electrons_per_atom": 5.4, "centre_eV": -3.83, "lower_mark_eV": -5.9, "upper_mark_eV": -2.4}, "Cu 3d": {"electrons_per_atom": 9.8, "centre_eV": -2.3, "lower_mark_eV": -4.0, "upper_mark_eV": -1.7}, "Au 5d": {"electrons_per_atom": 9.7, "centre_eV": -4.78, "lower_mark_eV": -6.7, "upper_mark_eV": -2.7}}, "states_at_the_fermi_level_per_eV_per_atom": 0.35, "mean_states_per_eV_per_atom_in_ranges_from_the_fermi_level": {"−1.5 to 0 eV": 0.29, "−0.3 to 0 eV": 0.34, "0 to 0.3 eV": 0.37, "0 to 1.5 eV": 0.44}, "shares_at_the_fermi_level_percent": {"Au 5d": 23, "Mn 3d": 13, "Cu 3d": 1, "the rest": 62}, "states_at_the_fermi_level_per_eV_per_atom_of_its_element": {"Mn 3d": 0.28, "Cu 3d": 0.06, "Au 5d": 0.11}}, "ground_state": {"method": "r²SCAN", "program": "our DFT code", "energy_above_hull_meV_per_atom": 39, "magnetic_order": "antiferromagnetic"}, "notes_on_the_results": {"notes": ["Within 1.5 eV of the Fermi level the density of states, per eV and atom and averaged over about 0.1 eV, is highest (0.66) at the upper end of that range. Within 1.5 eV of the Fermi level it is lowest (0.18) at −0.75 eV.", "The rest of the states lies in shells that aren't named, such as most elements' outer s, or in no orbital, as between the atoms. At the Fermi level it is so large that the named shells are a poor description. Most metals' empty p shells aren't projected on, so their neighbours' counts and shares take in part of that weight.", "The remaining notes are on the crystal's structure and ground state.", "In its magnetic order, a distortion strains the crystal by up to 0.2%, which is averaged out in the structure that is given."]}, "run_times": {"this_property": ["Our DFT code, r²SCAN single point with density of states (24 atoms, 225 k-points, 1,296-point k-mesh for the density of states, spin-polarised): 3.4 min on 16 vCPUs (AMD EPYC)."]}}